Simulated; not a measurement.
{"formula": "PdTeI2", "space_group": "P-1", "property": "orbital make-up of the electronic states", "method": {"name": "r²SCAN+rVV10, with Löwdin's projections of the states", "program": "our DFT code", "known_error": "In our tests on 61 crystals, our DFT code and VASP agreed within 0.05 eV on a centre and 1 point on a share nine times in ten, but another choice of orbitals often changes a share by 10 to 60% of itself, and typically moves a centre by 0.1 eV, or by 0.3 for an early metal's d and 0.7 for a metal's p."}, "notes": ["Our DFT code projects the states on free atoms' orbitals, made orthogonal by Löwdin's method, and our own script averages over energy, so counts and shares are approximate.", "A shell's centre is the mean energy of the middle 80% of its filled states, over all its element's atoms, and its marks are the means around their 10% and 90% points. Its count includes its share of the bonds, so a formally empty shell has one too.", "Energies are from the valence-band top, and states are counted down to −12 eV, or −17 for Te 5s, Te 5p and I 5p. A shell may have gaps between its marks, so its centre is a mean and needn't be a level. Weight in a distant band can pull a mark far out, and the centre too.", "The shares of the highest filled and the lowest empty state are means over any states that are degenerate with them. Those within 0.3 eV can differ, since a flatter band nearby can outweigh that state.", "The rest of the states lies in shells that aren't named, such as most elements' outer s, or in no orbital, as between the atoms. Most metals' empty p shells aren't projected on, so their neighbours' counts and shares take in part of that weight.", "These states are calculated without spin–orbit coupling, which would split I 5p and Te 5p."], "caution": "The crystal's structure or ground state is in some doubt; see the notes after the results.", "structure": {"cell": {"a": 4.151, "b": 7.009, "c": 9.319, "alpha": 68, "beta": 84.76, "gamma": 86.71}, "sites": [["Pd", "2i", 0.2443, 0.2552, 0.4865], ["Te", "2i", 0.309, 0.9912, 0.3498], ["I", "2i", 0.1869, 0.4607, 0.6883], ["I", "2i", 0.2764, 0.7934, 0.9214]], "relaxed_in": "r²SCAN+rVV10", "starting_structure": "a calculated one from the Materials Project"}, "values": {"filled_shells": {"Pd 4d": {"electrons_per_atom": 9.1, "centre_eV": -3.07, "lower_mark_eV": -4.8, "upper_mark_eV": -1.5}, "Te 5s": {"electrons_per_atom": 1.9, "centre_eV": -11.67, "lower_mark_eV": -13.3, "upper_mark_eV": -5.8}, "Te 5p": {"electrons_per_atom": 3.8, "centre_eV": -3.81, "lower_mark_eV": -5.9, "upper_mark_eV": -1.1}, "I 5p": {"electrons_per_atom": 5.2, "centre_eV": -2.47, "lower_mark_eV": -4.8, "upper_mark_eV": -0.8}}, "shares_within_0.3_eV_of_the_valence_band_top_percent": {"I 5p": 56, "Pd 4d": 22, "Te 5p": 16, "Te 5s": 3, "the rest": 3}, "shares_within_0.3_eV_of_the_conduction_band_bottom_percent": {"Te 5p": 39, "I 5p": 32, "Pd 4d": 23, "Te 5s": 1, "the rest": 6}, "shares_of_the_highest_filled_state_percent": {"I 5p": 54, "Pd 4d": 22, "Te 5p": 18, "Te 5s": 2, "the rest": 4}, "shares_of_the_lowest_empty_state_percent": {"Te 5p": 41, "I 5p": 29, "Pd 4d": 23, "Te 5s": 1, "the rest": 6}}, "ground_state": {"method": "r²SCAN+rVV10", "program": "our DFT code", "energy_above_hull_meV_per_atom": 6, "magnetic_order": "none"}, "notes_on_the_results": {"notes": ["The remaining notes are on the crystal's structure and ground state.", "In r²SCAN+rVV10, a gap as narrow as this crystal's is often half the real one, or less."]}, "run_times": {"this_property": ["Our DFT code, r²SCAN+rVV10 single point with density of states (8 atoms, 140 k-points, 882-point k-mesh for the density of states): 41 s on 16 vCPUs (AMD EPYC)."]}}